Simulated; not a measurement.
{"formula": "IrSn2", "space_group": "Fm-3m", "property": "optical response and colour of a metal", "method": {"name": "r²SCAN", "program": "dft", "known_error": "In our tests on 21 metals, its reflectance near 633 nm missed the measured one by 4 percentage points in the median, but by 19 to 28 in copper, TiN and AuAl₂, and in an earlier test by 38 in VN."}, "notes": ["The spectrum is that of independent particles, without local fields or spin–orbit coupling. The free electrons' damping isn't calculated, but taken as 0.1 eV. The transitions between bands are smeared by 0.1 eV, and their lifetimes, which would smooth peaks and dips, are left out.", "A reflectance is a flat surface's at normal incidence, and the colour is that of its mirror reflection in daylight. They and ε are means over polarisations. The film is free-standing and has that mean ε, and the sunlight is AM1.5G. The sphere is far smaller than the wavelength, and a value for a range is a mean over photon energy. The dip is the lowest clear local minimum from 390 to 750 nm, and its place is only rough.", "The lowest plasmon is taken as the first energy at which ε₁ rises through zero with an ε₂ under 2, or under 5 if that zero is sharp. The strongest peak of energy loss can lie far higher. Over 8 eV ε₁ often grazes zero, so the plasmon can be many eV wide, and another zero could have counted. Its energy hasn't been tested against measurement."], "caution": "The crystal's structure or ground state is in some doubt; see the notes after the results.", "structure": {"cell": {"a": 6.367}, "sites": [["Ir", "4a", 0, 0, 0], ["Sn", "8c", 0.25, 0.25, 0.25]], "relaxed_in": "r²SCAN", "starting_structure": "a measured one from the Crystallography Open Database"}, "values": {"unscreened_plasma_energy_of_free_electrons_eV": 6.0, "lowest_plasmon_eV": 16.45, "interband_onset_eV": null, "reflectance_percent": {"450 nm": 39, "550 nm": 45, "633 nm": 49, "650 nm": 51}, "permittivity_at_633_nm": {"ε1": -2.5, "ε2": 11}, "dip_in_reflectance": {"wavelength_nm": 450, "reflectance_percent": 39}, "interband_ε2": {"0.5 eV": 27, "0.75 eV": 29, "1 eV": 25, "1.25 eV": 16, "1.5 eV": 14, "2 eV": 11, "3 eV": 12, "5 eV": 10}, "plasmonic_quality_−ε1/ε2_at_633_nm": 0.22, "colour_CIELAB": {"L*": 73, "a*": 2, "b*": 6, "C*": 6}, "sunlight_absorbed_by_an_opaque_piece_percent": 41, "daylight_through_a_10_nm_film_percent": 37, "absorption_of_a_small_sphere_in_water_um2_per_um3": {"400 to 700 nm": 20, "700 to 1350 nm": 6.9}, "mean_interband_ε2_from_800_to_2500_nm": 22}, "ground_state": {"method": "r²SCAN", "program": "dft", "energy_above_hull_meV_per_atom": 0, "magnetic_order": "none"}, "notes_on_the_results": {"notes": ["The mean ε₁ first rises through zero at 2.32 eV, but with an ε₂ of 11 that is too damped to count as a plasmon. The lowest zero that is sharp, or has little loss, is the plasmon at 16.45 eV.", "Up to 8 eV, the mean ε₂ of the transitions between bands has a local peak of 19 at 5.6 eV. It is already over 1 at 0.3 eV, the lowest energy that is looked at, so no onset is given. A clear window, in which it stays under 1 just above the plasmon, is looked for only where the plasmon lies under 5 eV.", "Between 0.5 and 5 eV, a small sphere of it in water absorbs with its most prominent peak at 3.91 eV, where its cross-section for each volume is 40 μm² per μm³ and ε is 1.3 + 7.4i. The sphere's plasmon needs ε₁ near −3.5 and a small ε₂.", "The remaining notes are on the crystal's structure and ground state.", "Learned potentials relaxed some other structures of this formula and put them higher, and DFT didn't calculate them, so one may still be lower."]}, "run_times": {"this_property": ["r²SCAN single point with independent-particle optics (3 atoms, 1,024 k-points, 25 empty bands): 42 s on 4 vCPUs (AMD EPYC)."]}}